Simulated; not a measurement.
{"formula": "C7H19Cl2IrOP2", "space_group": "Pc", "property": "orbital make-up of the electronic states", "method": {"name": "r²SCAN+rVV10, with Löwdin's projections of the states", "program": "our DFT code", "known_error": "In our tests on 61 crystals, our DFT code and VASP agreed within 0.05 eV on a centre and 1 point on a share nine times in ten, but another choice of orbitals often changes a share by 10 to 60% of itself, and typically moves a centre by 0.1 eV, or by 0.3 for an early metal's d and 0.7 for a metal's p."}, "notes": ["Our DFT code projects the states on free atoms' orbitals, made orthogonal by Löwdin's method, and our own script averages over energy, so counts and shares are approximate.", "A shell's centre is the mean energy of the middle 80% of its filled states, over all its element's atoms, and its marks are the means around their 10% and 90% points. Its count includes its share of the bonds, so a formally empty shell has one too.", "What a shell has below the lowest energy that is counted, as in the 2s bands of N, O and F, is left out, so its count can be short.", "Energies are from the valence-band top, and states are counted down to −12 eV. A shell may have gaps between its marks, so its centre is a mean and needn't be a level. Weight in a distant band can pull a mark far out, and the centre too.", "The shares of the highest filled and the lowest empty state are means over any states that are degenerate with them. Those within 0.3 eV can differ, since a flatter band nearby can outweigh that state.", "The rest of the states lies in shells that aren't named, such as most elements' outer s, or in no orbital, as between the atoms. Most metals' empty p shells aren't projected on, so their neighbours' counts and shares take in part of that weight.", "These states are calculated without spin–orbit coupling, which would split Ir 5d.", "The remaining notes are on the crystal's structure and ground state.", "In a crystal of molecules, the gap in r²SCAN+rVV10 was typically 35 to 45% narrower than by G₀W₀ in our tests.", "With spin–orbit coupling a gap in r²SCAN+rVV10 is usually too narrow, so it needn't be nearer the real one than the gap without."], "structure": {"cell": {"a": 6.319, "b": 13.048, "c": 9.786, "beta": 120.27}, "sites": [["Ir", "2a", -0.0017, 0.2441, 0.0008], ["H", "2a", 0.0281, 0.3489, 0.5759], ["H", "2a", 0.0454, 0.0521, 0.7445], ["H", "2a", 0.0447, 0.4762, 0.2569], ["H", "2a", 0.0423, 0.4924, 0.4362], ["H", "2a", 0.1735, 0.1718, 0.974], ["H", "2a", 0.2332, 0.1006, 0.4714], ["H", "2a", 0.2008, 0.2328, 0.4221], ["H", "2a", 0.2515, 0.0106, 0.6816], ["H", "2a", 0.2544, 0.2782, 0.7428], ["H", "2a", 0.298, 0.4623, 0.923], ["H", "2a", 0.4189, 0.1574, 0.4041], ["H", "2a", 0.5265, 0.3144, 0.6093], ["H", "2a", 0.5724, 0.1116, 0.069], ["H", "2a", 0.5626, 0.4289, 0.7173], ["H", "2a", 0.6276, 0.4296, 0.5597], ["H", "2a", 0.6923, 0.1989, 0.2284], ["H", "2a", 0.7277, 0.0627, 0.2662], ["H", "2a", 0.9342, 0.0264, 0.5406], ["H", "2a", 0.9587, 0.2249, 0.6184], ["C", "2a", 0.0594, 0.2957, 0.6705], ["C", "2a", 0.0658, 0.0031, 0.6614], ["C", "2a", 0.1001, 0.4733, 0.8584], ["C", "2a", 0.2366, 0.1571, 0.3906], ["C", "2a", 0.2606, 0.3157, 0.15], ["C", "2a", 0.6341, 0.3842, 0.6553], ["C", "2a", 0.722, 0.1248, 0.1895], ["P", "2a", 0.0067, 0.1289, 0.1877], ["P", "2a", 0.9493, 0.3508, 0.7929], ["O", "2a", 0.4256, 0.3597, 0.2477], ["Cl", "2a", 0.6665, 0.1404, 0.8052], ["Cl", "2a", 0.6983, 0.3556, 0.0257]], "relaxed_in": "r²SCAN+rVV10", "starting_structure": "a calculated one from the Open Quantum Materials Database"}, "values": {"filled_shells": {"Ir 5d": {"electrons_per_atom": 7.6, "centre_eV": -2.5, "lower_mark_eV": -6.1, "upper_mark_eV": -0.2}, "H 1s": {"electrons_per_atom": 0.6, "centre_eV": -4.5, "lower_mark_eV": -6.5, "upper_mark_eV": -2.5}, "C 2p": {"electrons_per_atom": 3.3, "centre_eV": -4.56, "lower_mark_eV": -6.7, "upper_mark_eV": -2.6}, "P 3p": {"electrons_per_atom": 2.4, "centre_eV": -3.47, "lower_mark_eV": -5.8, "upper_mark_eV": -0.6}, "O 2p": {"electrons_per_atom": 4.4, "centre_eV": -5.73, "lower_mark_eV": -8.0, "upper_mark_eV": -2.2}, "Cl 3p": {"electrons_per_atom": 5.6, "centre_eV": -1.25, "lower_mark_eV": -3.0, "upper_mark_eV": -0.1}}, "shares_within_0.3_eV_of_the_valence_band_top_percent": {"Cl 3p": 60, "Ir 5d": 25, "P 3p": 6, "C 2p": 4, "O 2p": 2, "H 1s": 1, "the rest": 2}, "shares_within_0.3_eV_of_the_conduction_band_bottom_percent": {"Ir 5d": 24, "C 2p": 22, "H 1s": 13, "Cl 3p": 11, "O 2p": 8, "P 3p": 4, "the rest": 17}, "shares_of_the_highest_filled_state_percent": {"Cl 3p": 55, "Ir 5d": 23, "P 3p": 11, "C 2p": 6, "H 1s": 2, "O 2p": 1, "the rest": 3}, "shares_of_the_lowest_empty_state_percent": {"Ir 5d": 26, "H 1s": 16, "C 2p": 14, "Cl 3p": 12, "O 2p": 5, "P 3p": 4, "the rest": 22}}, "ground_state": {"method": "r²SCAN+rVV10", "program": "our DFT code", "energy_above_hull_meV_per_atom": 44, "magnetic_order": "none"}, "run_times": {"this_property": ["Our DFT code, r²SCAN+rVV10 single point with density of states (64 atoms, 36 k-points, 315-point k-mesh for the density of states): 5.0 min on 16 vCPUs (Intel Xeon)."]}}